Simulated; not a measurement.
{"formula": "In2Ta3Cl9", "space_group": "C2/m", "property": "point defect", "of": {"defect": "Br on Cl's site", "site": ["Cl", "4i", 0.2698, 0, 0.3022]}, "method": {"name": "r²SCAN+rVV10 supercell at one k-point, searched from several starting structures in PBEsol, corrected for its size, and set against HSE06's band edges", "program": "VASP 6.6.1, with our DFT code for the band edges and the permittivity, and pydefect 0.10.1 for the correction"}, "notes": ["An electron that might trap itself beside it wasn't sought. Only the nearest neighbours are listed, so longer bonds may be left out.", "The remaining notes are on the crystal's structure and ground state.", "The gap of a halide in r²SCAN+rVV10 is typically 25 to 35% too narrow, by our tests.", "With spin–orbit coupling a gap in r²SCAN+rVV10 is usually too narrow, so it needn't be nearer the real one than the gap without."], "caution": "Some of these results are doubtful; see the notes after them.", "structure": {"cell": {"a": 11.067, "b": 14.834, "c": 9.483, "beta": 117.2}, "sites": [["In", "8j", 0.1007, 0.1477, 0.34], ["Ta", "4i", 0.3992, 0, 0.1345], ["Ta", "8j", 0.1274, 0.4035, 0.1417], ["Cl", "4g", 0, 0.2686, 0], ["Cl", "4i", 0.1908, 0, 0.6609], ["Cl", "4i", 0.2698, 0, 0.3022], ["Cl", "8j", 0.033, 0.3838, 0.3294], ["Cl", "8j", 0.2096, 0.2218, 0.6745], ["Cl", "8j", 0.2288, 0.1163, 0.9908]], "relaxed_in": "r²SCAN+rVV10", "starting_structure": "a calculated one from the Materials Project"}, "values": {"stable_charges": null, "transition_levels": null, "formation_energy_with_fermi_level_at_valence_band_top_eV": null, "formation_energy_with_fermi_level_in_mid_gap_eV": null}, "ground_state": {"method": "r²SCAN+rVV10", "program": "our DFT code", "energy_above_hull_meV_per_atom": 0, "magnetic_order": "none"}, "notes_on_the_results": {"notes": ["Charges from +2 to −2 were calculated, in a supercell of 56 atoms whose images lie 11.1 Å apart. There, at one mean-value k-point, away from Γ, VASP relaxed 17 defect structures with PBEsol, and then, with r²SCAN+rVV10, the best at each charge that the defect held. A relaxation stops, often at its first step in the second functional, once it is predicted to gain under 4 meV more in the first or 8 meV in the second, and that gain is counted. One that runs out of steps may have up to 50 meV left. The size correction (after Kumagai and Oba) uses a static permittivity of 9.7 to 12.4 by axis. Of three sites it is on the one that is lowest at a charge of 0, by 0.16 and 0.16 eV in PBEsol. Its other charges were started only there, and on another site its levels may differ. Of the six sites that Cl has, only three were calculated.", "The band edges are HSE06's, by our DFT code, 1.7 eV apart. Aligned by the mean electrostatic potential, HSE06's valence-band top lies 0.12 eV below r²SCAN+rVV10's, and its conduction-band bottom 0.27 eV above r²SCAN+rVV10's, whose gap is 1.28 eV with the supercell's settings. These values leave out spin–orbit coupling, which narrows the ground state's gap by 0.12 eV. Unless it is said below, a deep level stays put while those edges move, so its depth changes by that edge's shift.", "The defect's levels aren't settled, since the search for a trapped hole found only one that has at most a quarter of its orbital on any one atom, and whose depth this method can't give.", "What follows is what came out all the same, and none of it is settled. The states that are counted give no level in the gap.", "At a charge of 0, it has 1 Ta at 2.74 Å and 2 In at 3.09 Å, where Cl had 1 Ta at 2.58 Å and 2 In at 3.01 Å.", "Formation energy, not settled: 0.03 eV with the Fermi level in mid-gap (0.03 eV at the valence-band top and 0.03 eV at the conduction-band bottom), under the conditions of growth that favour the defect most, with chemical potentials, counted from the elements at 0 K, of −1.48 eV for Br and −2.14 eV for Cl, in equilibrium with elemental In, solid Ta₂Cl₅ from the Materials Project and solid InBr from the Materials Project.", "These further numbers aren't settled. At a charge of +1 the search for a trapped hole found one that is bound by 0.17 eV, but only 12% of it lies on its leading atom. The distortion that traps the hole costs 0.30 eV, so that its light would peak at 1.20 eV."], "on_the_method": {"known_error": "This sort of defect wasn't checked systematically, but donors' levels deeper than 0.1 eV were 0.4 eV from measured ones on average, and anion vacancies' 0.6 eV; formation energies were 0.5 eV off for Schottky and Frenkel pairs, nearly all in halides, and a like calculation of neutral oxygen vacancies was 0.8 eV off."}}, "run_times": {"this_property": ["Our DFT code, r²SCAN single point (28 atoms, 16 k-points): 22 s on 4 vCPUs (AMD EPYC).", "Our DFT code, r²SCAN single point (28 atoms, 60 k-points): 17 s on 16 vCPUs (AMD EPYC).", "Our DFT code, r²SCAN single point with band energies, 2 runs (28 atoms, 16 k-points): 15 s (bands at 15 k-points) and 21 s (bands at 45 k-points) on 16 vCPUs (AMD EPYC).", "Our DFT code, HSE06 single point with band energies (28 atoms, 3×3×3 k-mesh, bands at 3 k-points): 4.2 min on 32 vCPUs (AMD EPYC).", "Our DFT code, r²SCAN single point with band energies (28 atoms, 36 k-points, bands at 4 k-points): 8 s on 16 vCPUs (AMD EPYC).", "Our DFT code, r²SCAN DFPT Γ-point phonons, permittivity and Born charges with their ground state (28 atoms, 36 k-points, further k-points of its own for the field's response): 3.1 min on 16 vCPUs (AMD EPYC).", "pydefect, finite-size charge corrections, 28 runs: 2 to 3 s each on 4 vCPUs, summing to 78 s.", "Its runs, timed or not, include those on the perfect crystal, and any on an element, but not those behind its hull of competing phases."]}}